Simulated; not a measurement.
{"formula": "Sn3Bi4", "space_group": "P-43m", "property": "spin–orbit splittings at the band edges", "method": {"name": "r²SCAN with spin–orbit coupling", "program": "dft", "known_error": "In our tests on 11 semiconductors with no atom heavier than tellurium, r²SCAN's split-off energies were typically 5% under the measured ones (in Carrier and Wei, arXiv:cond-mat/0403409), while its gaps are usually too narrow, and its spin splittings have had only one test against measurement (Sakano et al., arXiv:1205.3005)."}, "notes": ["The bands, and so the gap, were made self-consistent with spin–orbit coupling, with no atom moved.", "The remaining notes are on the crystal's structure and ground state.", "Without spin–orbit coupling, the gap in r²SCAN+rVV10 of a compound of Pb, Bi or Po can be far wider than the real one, as it is in PbTe and Bi₂Te₃.", "With spin–orbit coupling a gap in r²SCAN+rVV10 is usually too narrow, so it needn't be nearer the real one than the gap without."], "values": {"r²SCAN_gap_without_the_coupling_eV": 0.16, "r²SCAN_gap_with_the_coupling_eV": 0.0}, "structure": {"cell": {"a": 6.38}, "sites": [["Sn", "3c", 0, 0.5, 0.5], ["Bi", "4e", 0.2114, 0.2114, 0.2114]], "relaxed_in": "r²SCAN+rVV10", "starting_structure": "a guess, made by putting other elements into another crystal's structure, and relaxing or resizing it with learned potentials"}, "ground_state": {"method": "r²SCAN+rVV10", "program": "dft", "energy_above_hull_meV_per_atom": 71, "magnetic_order": "none"}, "notes_on_the_results": {"notes": ["With the coupling any gap is under 0.05 eV in this functional, so there are no band edges to tell of.", "The remaining notes are on the crystal's structure and ground state.", "Spin–orbit coupling takes the ground state's density of states at the Fermi level from 0.00 to 0.10 per eV per atom."]}, "run_times": {"this_property": ["r²SCAN single point, 2 runs (7 atoms): 4 s (32 k-points) and 11 s (128 k-points) on 4 vCPUs.", "r²SCAN single point with band energies, 3 runs (7 atoms, 5×5×5 k-mesh): from 5 s (bands at 2 k-points) to 17 s (bands at 37 k-points) on 4 vCPUs, summing to 29 s.", "r²SCAN+SOC single point with band energies (7 atoms, 54 k-points, with a search for the band edges over many further k-points): 21 s on 16 vCPUs (Intel Xeon).", "Together these used 8.5 vCPU-minutes."]}}